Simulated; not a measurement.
{"formula": "Zn5Ga3", "space_group": "Cmmm", "property": "electric field gradients and quadrupole couplings", "method": {"name": "r²SCAN", "program": "dft", "known_error": "In our tests on 74 crystals, 83 quadrupole couplings of various elements lay typically 10% from the measured ones, and within 25% four times in five, though small ones can be far off."}, "caution": "Some of these results are doubtful; see the notes after them.", "values": {"sites": null}, "structure": {"cell": {"a": 7.922, "b": 7.889, "c": 3.946}, "sites": [["Zn", "2a", 0, 0, 0], ["Zn", "4e", 0.25, 0.25, 0], ["Zn", "4h", 0.2466, 0, 0.5], ["Ga", "2b", 0.5, 0, 0], ["Ga", "4j", 0, 0.2458, 0.5]], "relaxed_in": "r²SCAN", "starting_structure": "a calculated one from the Alexandria database"}, "ground_state": {"method": "r²SCAN", "program": "dft", "energy_above_hull_meV_per_atom": 79, "magnetic_order": "none"}, "notes_on_the_results": {"notes": ["The gradients are for atoms at rest. Vzz is the tensor's principal value of largest size, in 10²¹ V/m², and η its asymmetry. C_Q is the size of eQVzz/h, for ⁶⁹Ga, which has spin 3/2 and Q = +171 mb (Stone, IAEA, INDC(NDS)-0833, 2021). A site's number counts its element's sites in the structure's order. None is given as a value, since a gradient at Ga didn't settle.", "The gradient at Ga1 didn't settle, since its Vzz of about −0.10 changes by 0.13 on a coarser mesh of k-points.", "At Ga2, Vzz = +0.144 along b and η = 0.04, so ⁶⁹Ga has C_Q = 0.597 MHz and its NQR line at 0.298 MHz. A coarser mesh of k-points changes it by 10%.", "By Löwdin's projections, Ga2's p orbital along the axis of Vzz holds 0.95 electrons, and the two across it 1.01 each on average. These counts move charge from anions to cations, so they compare only between sites with like neighbours, and to about 0.03 electron. In our tests an imbalance of under 0.2 electron followed the gradient poorly.", "Vzz at other sites: Zn1 +0.09, Zn2 +0.34 (with η = 0.83, so of unsure sign), Zn3 +0.04 (with η = 0.93, so of unsure sign). Vzz at Zn1 and Zn3 is unsure, since it changes much with the k-points.", "At another element's site that isn't called unsure, a coarser mesh of k-points may change the gradient by up to a quarter, or by 0.04 × 10²¹ V/m² where it is small."]}, "run_times": {"this_property": ["r²SCAN single point with electric field gradients, 2 runs (8 atoms): 16 s (1,408 k-points) and 19 s (3,146 k-points) on 16 vCPUs (AMD EPYC).", "r²SCAN single point (8 atoms, 700 k-points): 29 s on 4 vCPUs (AMD EPYC).", "Together these used 11 vCPU-minutes."]}}